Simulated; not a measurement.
{"formula": "AuSnF6", "space_group": "P-1", "property": "band gap and magnetic moments under pressure", "method": {"name": "r²SCAN+rVV10, from cells of slightly less and more volume with the shape and atoms relaxed, at 0 K", "program": "dft", "known_error": "In our tests of r²SCAN on nine mostly stiff crystals without moments, the gap's dE/d ln V was on average 1.0 eV from the measured one and its dE/dP 7 meV per GPa, though a soft crystal's error per GPa can be many times that, and those tests say nothing of a magnet's slopes."}, "notes": ["Its molecules, chains or layers are only weakly bound to one another, so the modulus, and any slope per GPa, is rough.", "The slopes leave out spin–orbit coupling, which can change them.", "The remaining notes are on the crystal's structure and ground state.", "Without a U, the gap in r²SCAN+rVV10 of a compound with moments on an open d shell can be several times too narrow.", "With spin–orbit coupling a gap in r²SCAN+rVV10 is usually too narrow, so it needn't be nearer the real one than the gap without.", "r²SCAN+rVV10 can choose the wrong magnetic order, or give one to a crystal that really has none."], "caution": "Some of these results are doubtful; see the notes after them.", "structure": {"cell": {"a": 5.107, "b": 4.966, "c": 5.602, "alpha": 69.22, "beta": 86.57, "gamma": 60.28}, "sites": [["Au", "1a", 0, 0, 0], ["Sn", "1f", 0.5, 0, 0.5], ["F", "2i", 0.1342, 0.129, 0.2741], ["F", "2i", 0.2233, 0.2114, 0.7306], ["F", "2i", 0.4745, 0.4145, 0.285]], "relaxed_in": "r²SCAN+rVV10", "starting_structure": "a calculated one from the Alexandria database"}, "values": {"gap_slope_with_pressure_meV_per_GPa": -0.4, "gap_slope_with_log_volume_eV": 0.01, "least_direct_gap_slope_with_log_volume_eV": -0.07, "log_moment_slope_with_log_volume": -0.02, "hydrostatic_bulk_modulus_GPa": 34.3}, "ground_state": {"method": "r²SCAN+rVV10", "program": "dft", "energy_above_hull_meV_per_atom": 29, "band_gap_eV": 1.53, "band_gap_with_spin_orbit_eV": 1.39, "magnetic_order": "antiferromagnetic"}, "notes_on_the_results": {"notes": ["With 2% less and more volume (steps of 0.02 in ln V), and the shape and atoms relaxed, in the same magnetic order, the pressure changes by +0.77 and −0.60 GPa, which is a bulk modulus of 34.3 GPa. Each 1% of volume changes a by 0.22%, b by 0.65% and c by 0.17%, and the angles too.", "The r²SCAN+rVV10 gap changes by −1 meV when squeezed and by 0 meV when stretched, so dE/d ln V is 0.01 eV and dE/dP is −0.4 meV per GPa.", "The least direct gap changes by +1 meV when squeezed and by −2 meV when stretched, so its dE/d ln V is −0.07 eV and its dE/dP is 2.1 meV per GPa.", "The integral of the spin density's size, which is 0.14 μB per atom, changes by +0.03% when squeezed and by −0.05% when stretched, so d ln m/d ln V is −0.02.", "A slope of under 1 eV in the volume is within the method's error, so even its sign is unsure."]}, "run_times": {"this_property": ["r²SCAN+rVV10 relaxation in a fixed cell, 11 runs (16 atoms, 180 k-points, spin-polarised): from 26 s (1 step) to 79 s (6 steps) on 16 vCPUs (AMD EPYC), summing to 9.9 min.", "r²SCAN+rVV10 single point with band energies, 3 runs (16 atoms, 180 k-points, bands at 94 k-points, spin-polarised): 21 to 49 s each on 16 vCPUs (AMD EPYC), summing to 92 s.", "Together these used 3.0 vCPU-hours."]}}